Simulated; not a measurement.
{"formula": "PbBiO(PO4)", "space_group": "P-1", "property": "lattice thermal conductivity", "of": {"temperature_K": 300}, "method": {"name": "the phonons' Boltzmann equation with three-phonon, four-phonon and isotope scattering, and wave-like tunnelling between branches, on forces from r²SCAN", "program": "The DFT code, phono3py 4.13 and FourPhonon 1.3, with our own scripts for the force constants", "known_error": "In our test of r²SCAN near 300 K on 7 crystals with such strongly damped phonons, it was typically a factor of 1.4 from the measured value, and mostly too low."}, "notes": ["The crystal is taken as perfectly ordered, and any mixing of its elements on one kind of site, as in a solid solution, would usually lower the conductivity, and greatly if their masses differ widely.", "The conductivity is a mean over directions, for the perfect lattice as it is at 0 K, whether or not that survives to this temperature.", "The force constants were fitted to the forces in 142 randomly displaced supercells, with Born charges found by perturbation theory with r²SCAN.", "The strongest bonds set the cubic forces' share, which says little of a loosely held atom.", "The carriers' medians are weighted by the heat that each mode carries, and that of the free path needn't be the product of the other two. These medians follow whichever modes still carry the heat, so more scattering can raise them.", "Branches are counted from the lowest at each wavevector.", "The phonons' mesh has 441 wavevectors, and a listed mode's share of the heat is that of all its equivalent wavevectors together. The modes nearest Γ also stand for the longer waves that the mesh misses, so their shares, and those of the lowest frequencies, depend on the mesh. The four-phonon rates are sampled at random, so the lifetime and share of a mode that is scattered mostly that way can be far off.", "Tunnelling between branches is in the conductivity, and is left out of the shares of the heat and of the medians.", "Wavevectors q are in the reciprocal axes of the conventional cell.", "The vibrations are calculated without spin–orbit coupling, which can shift them with such heavy atoms.", "The remaining notes are on the crystal's structure and ground state.", "With spin–orbit coupling a gap in r²SCAN is usually too narrow, so it needn't be nearer the real one than the gap without."], "caution": "Some of these results are doubtful; see the notes after them.", "values": {"conductivity_W_per_m_K": 1.3, "conductivity_by_axis_W_per_m_K": {"a": 1.2, "b": 1.2, "c": 1.5}, "principal_conductivities_W_per_m_K": [1.1, 1.4, 1.5], "isotopically_pure_conductivity_W_per_m_K": 1.3, "conductivity_in_100_nm_grains_W_per_m_K": 1.1, "conductivity_by_axis_within_one_100_nm_grain_W_per_m_K": {"a": 1.0, "b": 1.1, "c": 1.3}, "frequency_below_which_heat_is_carried_in_100_nm_grains_cm-1": {"50%": 37, "90%": 367}, "percent_of_heat_by_the_lowest_three_branches_in_100_nm_grains": 62, "lattice_thermal_diffusivity_mm2_per_s": 0.66, "isochoric_heat_capacity_MJ_per_m3_K": 2.02, "heat_carriers": {"median_free_path_nm": 13, "median_speed_km_per_s": 1.9, "median_lifetime_ps": 6.7, "percent_of_heat_capacity_that_carries_half_the_heat": 0.88}, "frequency_below_which_heat_is_carried_cm-1": {"50%": 33, "90%": 286}, "percent_of_heat_by_frequency_cm-1": {"0 to 50": 68, "50 to 100": 9, "100 to 150": 3, "150 to 200": 4, "200 to 250": 3, "250 to 300": 4, "300 to 350": 0, "350 to 400": 2, "400 to 450": 2, "over 450": 4}, "percent_of_heat_by_branch": {"1": 27, "2": 26, "3": 16, "4": 1, "5": 1, "6": 1, "7 to 48": 28}, "modes_that_carry_the_most_heat": [{"branch": 1, "at": "q = (0, 1/7, 0)", "equivalent_wavevectors": 2, "frequency_cm-1": 13, "speed_km_per_s": 2.0, "lifetime_ps": 53, "percent_of_heat": 3.0}, {"branch": 2, "at": "q = (0, 0, 1/7)", "equivalent_wavevectors": 2, "frequency_cm-1": 20, "speed_km_per_s": 2.8, "lifetime_ps": 22, "percent_of_heat": 2.4}, {"branch": 2, "at": "q = (0, 1/7, 0)", "equivalent_wavevectors": 2, "frequency_cm-1": 17, "speed_km_per_s": 2.2, "lifetime_ps": 29, "percent_of_heat": 2.0}, {"branch": 3, "at": "q = (0, 0, 1/7)", "equivalent_wavevectors": 2, "frequency_cm-1": 31, "speed_km_per_s": 3.6, "lifetime_ps": 11, "percent_of_heat": 1.9}, {"branch": 3, "at": "q = (1/9, 0, 0)", "equivalent_wavevectors": 2, "frequency_cm-1": 24, "speed_km_per_s": 3.5, "lifetime_ps": 12, "percent_of_heat": 1.9}, {"branch": 3, "at": "q = (0, 1/7, 0)", "equivalent_wavevectors": 2, "frequency_cm-1": 27, "speed_km_per_s": 3.4, "lifetime_ps": 11, "percent_of_heat": 1.8}, {"branch": 2, "at": "q = (1/9, 0, 0)", "equivalent_wavevectors": 2, "frequency_cm-1": 13, "speed_km_per_s": 1.9, "lifetime_ps": 36, "percent_of_heat": 1.8}, {"branch": 1, "at": "q = (1/9, 0, 0)", "equivalent_wavevectors": 2, "frequency_cm-1": 10, "speed_km_per_s": 1.6, "lifetime_ps": 51, "percent_of_heat": 1.7}], "heat_capacity_weighted_anharmonic_linewidth_percent_of_frequency": 5.6, "cubic_forces_at_classical_thermal_displacements_percent_of_harmonic": 14, "four_phonon_percent_of_heat_carrying_phonons_scattering": 18, "tunnelling_percent_of_conductivity": 24}, "structure": {"cell": {"a": 5.894, "b": 6.939, "c": 6.992, "alpha": 106.97, "beta": 108.67, "gamma": 102.01}, "sites": [["Pb", "2i", 0.1634, 0.1181, 0.3257], ["Bi", "2i", 0.3863, 0.7293, 0.9464], ["P", "2i", 0.186, 0.6581, 0.3615], ["O", "2i", 0.0211, 0.2384, 0.6394], ["O", "2i", 0.0619, 0.42, 0.2024], ["O", "2i", 0.2604, 0.9941, 0.9619], ["O", "2i", 0.3414, 0.6695, 0.5912], ["O", "2i", 0.3737, 0.781, 0.2907]], "relaxed_in": "r²SCAN", "starting_structure": "a calculated one from the Materials Project"}, "ground_state": {"method": "r²SCAN", "program": "dft", "energy_above_hull_meV_per_atom": 0, "magnetic_order": "none"}, "notes_on_the_results": {"notes": ["The direction of the lowest principal value lies 33° from a.", "The conductivity would be 19% higher without four-phonon scattering, and unchanged in the relaxation-time approximation.", "Our own correction for the longest sound waves, which phono3py's mesh samples poorly, gives 12% of the conductivity.", "The grains' walls are taken to scatter every phonon. The conductivity in grains includes 0.32 W/(m K) of tunnelling, which was calculated again with the walls' scattering added to the modes' widths. The values by axis within one grain include tunnelling.", "Tunnelling isn't calculated again for the mean values without four-phonon scattering and with one isotope of each element, but is held at 0.32 W/(m K).", "By the fitted force constants, the lowest optical mode at Γ is 49 cm⁻¹, with 84% of its kinetic energy on Pb and 10% on Bi; and the lowest mode of the waves that double the cell, at q = (1/2, 0, 0), is 30 cm⁻¹, with 52% of its kinetic energy on Pb, 27% on Bi and 14% on O. Under 40 cm⁻¹ the fit can be off by tens of cm⁻¹, and can hide a weak instability. A mode can be low because its atoms are heavy, so these shares needn't show which atom is held most loosely.", "At 300 K its phonons are strongly damped. Heat then also shifts their frequencies, which is left out, and can change the value by a third or more.", "A separate calculation of its harmonic spectrum, by frozen waves, found no imaginary mode at its own wavevectors.", "The remaining notes are on the crystal's structure and ground state.", "Without spin–orbit coupling, a wide gap in r²SCAN of an oxide of Bi is typically within about 10% of the measured edge of absorption."]}, "run_times": {"this_property": ["Drawing of randomly displaced supercells: 2 s on 4 vCPUs (Intel Xeon).", "r²SCAN single point, 100 runs: from 9 s (48 atoms, 2×2×2 k-mesh) to 28 s (80 atoms, 9 k-points) on 16 vCPUs, summing to 25 min.", "r²SCAN single point, 46 runs: from 13 s (48 atoms, 4 k-points) to 46 s (64 atoms, 4 k-points) on 4 vCPUs (AMD EPYC), summing to 17 min.", "r²SCAN DFPT permittivity and Born charges with their ground state (16 atoms, 48 k-points, further k-points of its own for the field's response): 17 s on 16 vCPUs (AMD EPYC).", "phono3py and FourPhonon, phonon Boltzmann transport with three-phonon scattering and randomly sampled four-phonon processes, after a fit of force constants to given forces (16 atoms, 441 three-phonon q-points): 10 min on 16 vCPUs (Intel Xeon).", "Together these used 11 vCPU-hours."]}}